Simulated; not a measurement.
{"formula": "BiFeO4", "space_group": "Cmmm", "property": "Bader charges", "method": {"name": "r²SCAN+U (U = 2.5 eV on Fe), with Bader's analysis of the density", "program": "our DFT code", "known_error": "In our tests on over 100 crystals, our DFT code's and VASP's mean charges of an element differed by 0.01 e in the median, and by about 0.3 e at most, in perchlorates, where our DFT code's match a calculation with all the electrons."}, "notes": ["A Bader charge is not an oxidation state: in a salt it's usually smaller, and in an alloy it also counts how the atoms share the space.", "Our own script averages the atoms' charges, and gives any maximum of the density on a bond between two like atoms of a non-metal or metalloid to those atoms.", "The values leave out spin–orbit coupling.", "The remaining notes are on the crystal's structure and ground state.", "In our tests on oxides, the gap in r²SCAN with a U missed measured ones by 0.5 eV on average, and was about as often too wide as too narrow.", "r²SCAN+U can choose the wrong magnetic order, or give one to a crystal that really has none."], "structure": {"cell": {"a": 6.603, "b": 6.774, "c": 3.243}, "sites": [["Bi", "2a", 0, 0, 0], ["Fe", "2c", 0.5, 0, 0.5], ["O", "4g", 0.3143, 0, 0], ["O", "4j", 0, 0.203, 0.5]], "relaxed_in": "r²SCAN+U (U = 2.5 eV on Fe)", "starting_structure": "a calculated one from the Alexandria database"}, "values": {"mean_charges_e": {"Bi": 2.62, "Fe": 1.99, "O": -1.15}, "mean_basin_volumes_Å3": {"Bi": 12.6, "Fe": 7.8, "O": 13.0}}, "ground_state": {"method": "r²SCAN+U", "program": "our DFT code", "energy_above_hull_meV_per_atom": 42, "magnetic_order": "antiferromagnetic"}, "run_times": {"this_property": ["Our DFT code, r²SCAN+U single point with Bader charges (12 atoms, 256 k-points, spin-polarised): 22 s on 16 vCPUs (AMD EPYC)."]}}